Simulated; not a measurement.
{"formula": "Lu2CoB6", "space_group": "Pbam", "property": "magnetocrystalline anisotropy and orbital moments", "method": {"name": "r²SCAN with spin–orbit coupling, in the projected form, by second variation, summed by tetrahedra, without the spins' canting", "program": "dft", "known_error": "On 20 ferromagnetic metals in our tests, given their measured structures and orders, it had the measured easy direction for 16 and the anisotropy constant within a factor of two for 10, but another order can reverse its sign. r²SCAN has no unique form for spins that can tilt. On 60 random magnets with small cells, in the DFT code but with smearing, older PAW data and coarser k-meshes, the spin–orbit part in its multicollinear form, which we trust less, differed from the projected form's by a median of 21%, and had the other sign for 6."}, "notes": ["The anisotropy is for 0 K, and includes the dipolar energy. We haven't tested the orbital moments against measurements.", "The remaining notes are on the crystal's structure and ground state.", "r²SCAN can give a metal moments that are too large, or that the real one lacks, and can choose the wrong order."], "values": {"anisotropy_constant_MJ_per_m3": 0.049, "anisotropy_energy_meV_per_magnetic_atom": 0.027, "easy_axis": "b", "hard_axis": "c", "direction_is_clear_of_the_k_point_error": true, "spin_magnetisation_T": 0.17, "orbital_moments_μB": {"spins along b": {"Co": 0.052}, "spins along a": {"Co": 0.053}}}, "structure": {"cell": {"a": 8.957, "b": 11.308, "c": 3.481}, "sites": [["Lu", "4g", 0.0566, 0.1299, 0], ["Lu", "4g", 0.1757, 0.415, 0], ["Co", "4g", 0.14, 0.6798, 0], ["B", "4h", 0.0154, 0.2888, 0.5], ["B", "4h", 0.0531, 0.5662, 0.5], ["B", "4h", 0.1058, 0.9714, 0.5], ["B", "4h", 0.1338, 0.8162, 0.5], ["B", "4h", 0.2066, 0.2369, 0.5], ["B", "4h", 0.2524, 0.0818, 0.5]], "relaxed_in": "r²SCAN", "starting_structure": "a measured one from the Crystallography Open Database"}, "ground_state": {"method": "r²SCAN", "program": "dft", "energy_above_hull_meV_per_atom": 0, "magnetic_order": "ferromagnetic"}, "notes_on_the_results": {"notes": ["Spin–orbit coupling is added to the collinear state by second variation. In r²SCAN the spin moments within atomic spheres are Co 1.19 μB.", "The easiest direction is b. Spins along a cost 0.0272 meV per magnetic atom more, and along c, the hardest, 0.0382. The barrier between the first two is K = 0.049 MJ/m³, to within about 0.004 from the k-points and how they are summed.", "In meV per magnetic atom, the energy along a less that along b is made of +0.0274 from spin–orbit coupling in second variation with smearing, +0.0005 from removing the smearing and −0.0007 from the dipolar fields between the atoms (without a sample's shape). Half the change in each element's spin–orbit energy is Lu +0.0042, Co +0.0215, B +0.0001. That splits what two elements cause together equally between them, and would add up to the first part if second order were exact.", "Orbital moments are means over a site's atoms, projected on orthogonalised (Löwdin) atomic orbitals, in second variation, and positive where parallel to the atom's spin.", "The anisotropy field 2|K|/M would be 0.75 T and the hardness 1.50, but no field, magnetic hardness or energy product is given as a value where μ₀M is under 0.2 T.", "The dipolar part is summed over the spin density of the run without spin–orbit coupling. It leaves out each atom's field on itself, taking an atom to be all the points that lie nearest to it.", "In its projected form, r²SCAN sees the spin density only along the direction that is being tested, so a tilt of the spins away from that direction has no exchange field. Symmetry lets the spins cant when they lie along some of these directions. The projected form leaves out the energy of that canting, which can exceed the whole anisotropy, and reverse its sign.", "The finest k-mesh has 1,296 points. The directions' energies are summed on it by tetrahedra, which have no smearing but converge more slowly with the k-mesh. The density, the spin and orbital moments and the elements' shares have a Gaussian smearing of 0.1 eV. The PAW data and the cutoff, of 561 eV, are the defaults of the DFT code."]}, "run_times": {"this_property": ["r²SCAN single point (36 atoms, 162 k-points, spin-polarised): 29 s on 16 vCPUs (Intel Xeon).", "NumPy and SciPy, dipolar sum over the spin density: 13 s on 16 vCPUs (Intel Xeon).", "r²SCAN single point with force-theorem magnetic anisotropy, continued from the converged state (36 atoms, 162 k-points, 1,296-point k-mesh for the non-self-consistent bands, spin-polarised): 11 min on 16 vCPUs (Intel Xeon).", "Together these used 3.2 vCPU-hours."]}}